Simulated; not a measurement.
{"formula": "LaCuAl3", "space_group": "I4mm", "property": "surface energy and work function", "of": {"face": "(1 0 1)", "terminations": ["half a plane of La, with Al at 0.99 Å and Cu at 1.45 Å beneath it as cut", "half a plane of La, with Al at 0.99 Å and Al at 1.62 Å beneath it as cut"]}, "method": {"name": "r²SCAN on a slab", "program": "dft", "known_error": "In our r²SCAN tests, work functions were 0.2 eV too low on average and up to 0.7 (37 faces of 16 crystals), and five elements' mean surface energies within 21% of measurement; compounds' are untested."}, "notes": ["The surface stress is rough: in our test on one face of a metal, it went from 0.8 to 1.9 N/m with the mesh and the thickness.", "The cut leaves half of one plane on each side, and a face that ends in a whole plane can have very different values.", "The cut breaks 24.4 La–Al (3.19 to 3.42 Å), 12.2 Al–Al (2.72 to 3.03 Å), 8.1 La–Cu (3.35 Å) and 4.1 Cu–Al (2.47 Å) bonds per nm², for the two new faces together.", "The slab's two sides differ, so its energy and stress are their means, and any pair of numbers is in the order of the terminations.", "The slab is bare and stoichiometric. A learned potential (PET-OMat) chose its cut and starting positions, from which r²SCAN relaxed it, with its middle held. A reconstruction may have been missed, and no other thickness was tried."], "values": {"mean_surface_energy_J_per_m2": 1.49, "work_function_eV": [3.12, 3.05], "mean_tensile_surface_stress_averaged_over_directions_N_per_m": 0.9, "outer_atoms_move_out_from_slab_middle_A": [{"La": -0.14}, {"La": -0.19}]}, "structure": {"cell": {"a": 4.286, "c": 10.669}, "sites": [["La", "2a", 0, 0, 0], ["Cu", "2a", 0, 0, 0.3655], ["Al", "2a", 0, 0, 0.5937], ["Al", "4b", 0, 0.5, 0.25]], "relaxed_in": "r²SCAN", "starting_structure": "a calculated one from the Materials Project", "slab": {"atoms": 40, "thickness_A": 15.9, "surface_cell": {"a": 4.29, "b": 11.5, "gamma": 90.0}}}, "ground_state": {"method": "r²SCAN", "program": "dft", "energy_above_hull_meV_per_atom": 0, "magnetic_order": "none"}, "notes_on_the_results": {"notes": ["Another cut of this face gives 1.55 J/m², as the mean of its two sides."]}, "run_times": {"this_property": ["The learned potential PET-OMat, first guess at the structure, which DFT may not use (5 atoms): 9 s on 4 vCPUs (Intel Xeon).", "The learned potential PET-OMat, screening and relaxations of candidate slabs, 3 runs (at most 112 atoms): from 30 s (1 face) to 1.8 min (12 faces) on 16 vCPUs, summing to 2.9 min.", "r²SCAN relaxation in a fixed cell (30 atoms, 36 k-points, cell with vacuum, 5 steps): 1.8 min on 4 vCPUs (Intel Xeon 6975P-C).", "r²SCAN relaxation in a fixed cell, 3 runs (cell with vacuum): from 10 s (15 atoms, 81 k-points, 5 steps) to 41 s (40 atoms, 36 k-points, 4 steps) on 16 vCPUs (AMD EPYC), summing to 77 s.", "r²SCAN single point, 4 runs: from 24 s (20 atoms, 169 k-points, cell with vacuum) to 46 s (30 atoms, 81 k-points, cell with vacuum) on 16 vCPUs, summing to 2.4 min.", "r²SCAN single point, 4 runs: from 25 s (5 atoms, 13×13×13 k-mesh) to 2.2 min (5 atoms, 2,025 k-points) on 4 vCPUs (Intel Xeon), summing to 5.5 min.", "Together these used 2.2 vCPU-hours.", "These runs were for 4 cuts of its faces together."]}}